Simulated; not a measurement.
{"formula": "NbVPd2", "space_group": "P4/mmm", "property": "electric field gradients and quadrupole couplings", "method": {"name": "r²SCAN", "program": "our DFT code", "known_error": "In our tests on 74 crystals, none a known magnet or with a U, 83 quadrupole couplings lay typically 10% from the measured ones, but small ones can be far off, and in four salts with nearly degenerate d orbitals Fe's Mössbauer splittings were mostly 1.6 to 3 times too large."}, "notes": ["The gradients are for atoms at rest. Vzz is the tensor's principal value of largest size. A coupling is the size of eQVzz/h, for the isotope's tabulated quadrupole moment Q (Stone, IAEA, INDC(NDS)-0833, 2021).", "The gradient at Pd is what is left of large parts that cancel. In our repeats of gradients over 0.3 × 10²¹ V/m² that passed our other checks, our DFT code's and VASP's sizes differed by over a quarter at 3 of 36 sites of Pd and 12 of 55 of Pt.", "The gradients are those of the magnetic state, whose order, uneven filling of the orbitals or slight distortion can give a site a gradient or an asymmetry that the structure's symmetry forbids. Where it makes a site's atoms differ, the largest is given. An NQR line leaves out the hyperfine field of that order, which would split it.", "The remaining notes are on the crystal's structure and ground state.", "r²SCAN can give a metal moments that are too large, or that the real one lacks, and can choose the wrong order."], "caution": "Some of these results are doubtful; see the notes after them.", "structure": {"cell": {"a": 3.884, "c": 4.022}, "sites": [["Nb", "1a", 0, 0, 0], ["V", "1c", 0.5, 0.5, 0], ["Pd", "2e", 0, 0.5, 0.5]], "relaxed_in": "r²SCAN", "starting_structure": "a calculated one from the Alexandria database"}, "values": {"sites": {"Nb": {"Vzz_1e21_V_per_m2": -1.31, "asymmetry": 0.0, "Vzz_axis": "along c", "isotope": "93Nb", "quadrupole_coupling_size_MHz": 10.1, "highest_NQR_line_MHz": 1.68}, "V": {"Vzz_1e21_V_per_m2": -0.25, "asymmetry": 0.0, "isotope": "51V", "quadrupole_coupling_size_MHz": 0.31, "highest_NQR_line_MHz": 0.066}, "Pd": {"Vzz_1e21_V_per_m2": 1.23, "asymmetry": 0.23, "isotope": "105Pd", "quadrupole_coupling_size_MHz": 19.6, "highest_NQR_line_MHz": 5.82}}}, "ground_state": {"method": "r²SCAN", "program": "our DFT code", "energy_above_hull_meV_per_atom": 96, "magnetic_order": "antiferromagnetic"}, "notes_on_the_results": {"notes": ["By Löwdin's projections, Nb's d orbitals hold 4.34 electrons, and dxy + dx²−y² − (dxz + dyz)/2 − dz² is +0.23, with z along the axis of Vzz. These counts move charge from anions to cations, so they compare only between sites with like neighbours, and to about 0.03 electron. A positive imbalance makes Vzz more positive, but uneven p orbitals, which aren't counted, often outweigh it.", "At V and Pd, a coarser mesh of k-points may change the gradient by up to a quarter, or by 0.04 × 10²¹ V/m² where it is small."]}, "run_times": {"this_property": ["Our DFT code, r²SCAN single point with electric field gradients, 2 runs (8 atoms, spin-polarised): 67 s (1,600 k-points) and 2.8 min (15×15×15 k-mesh) on 16 vCPUs (Intel Xeon).", "Our DFT code, r²SCAN single point (8 atoms, 12×12×12 k-mesh, spin-polarised): 81 s on 16 vCPUs (Intel Xeon).", "Together these used 84 vCPU-minutes."]}}